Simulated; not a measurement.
{"step": "RhCp(CO)2* + O* → Rh(CO)2* + cyclo[CH(O)CHCHCHCH]*", "abbreviations": {"Cp": "cyclopentadienyl, C5H5"}, "face": "Rh(100)", "about": "Part of a network of reactions for the thermal atomic layer deposition of Rh on itself. The slab was cut from the crystal at rev-vdW-DF2's lattice (a = 3.811 Å), and is 7.6 Å thick, with its lowest 60% of atoms held. In rev-vdW-DF2 its surface energy is 14% above that of the lowest face that was tried, (111). In rev-vdW-DF2's tests of this slab with Cl, CO and an adatom, a finer k-mesh than the energies' moved an energy of adsorption by up to 0.01 eV (0.6%), a wider cell (where the site was the same) by 0.007 eV (0.4%), and more held layers by 0.02 eV (1.1%), where the percentages are of those energies' mean size.", "method": "Plane-wave PAW DFT in our DFT code. rev-vdW-DF2 made the structures and vibrations, from starts that learned potentials proposed, and r²SCAN+rVV10, optB88-vdW and RPBE are single points on those structures. optB88-vdW is close kin to rev-vdW-DF2, so their agreement shows little, and RPBE has no dispersion, so it binds large fragments too weakly. A star marks what is adsorbed. Each fragment is alone in its cell on a clean face, where a film that grows is crowded and rough. Energies are electronic, with no zero-point energy unless they say so. The slab is Rh125, with its lowest 75 atoms held, in a cell of 1.82 nm² by 25 Å, with a dipole correction. Its k-mesh is 2×2 shifted for structures and 3×3 shifted for energies, which are extrapolated from a Gaussian smearing of 0.2 eV. Each energy had a search for lower electronic states. rev-vdW-DF2's also tested for a magnet, and the other methods have spin only where it found one. Wavenumbers are with the slab held still, so by the reduced mass the stretch of a bond to one of its atoms is too low, by up to about half where that atom is much the lighter. Reactants and products are each at their lowest found, and apart, from runs that aren't among those timed here. For a metal complex that any cycle doses, a whole silane, H2, O2, O3 and N2O, that is only among the forms in which it lands from the gas. Atoms count as bonded within 1.22 times the sum of their covalent radii plus 0.1 Å, and hollows of different stacking aren't told apart.", "search": "The learned potential PET-MAD began 64 scans, and refined the lowest. Another learned potential climbed from 32 copies of the lowest tops. DFT tried 2 of the lowest paths, and a lower one may exist. Moves between sites and conformers are taken to be faster than the step. One calculator jumped between all these structures, which is the likely cause of any warning on its trajectory's energy.", "known_errors": ["Against 15 barriers of small molecules on Ru, Rh, Ir and NiAl, derived from measurements (three are those of functionals that match molecular beams, one of them RPBE), the mean absolute error was 0.41 eV (46% of the mean size) in rev-vdW-DF2, 0.50 (55%) in r²SCAN+rVV10, 0.35 (39%) in optB88-vdW and 0.16 (18%) in RPBE. On average rev-vdW-DF2 put the 7 from the gas 0.56 eV (77%) too low, the 5 splittings on the surface 0.29 eV (31%) too low and the 3 recombinations 0.28 eV (22%) too high. In rev-vdW-DF2, 29 differences between them of over 0.2 eV (0.87 on average) were 58% off, and 86% had the right sign. So rev-vdW-DF2 missed our pass mark (0.2 eV and 25%, with differences under 50% off and 85% right in sign). RPBE met it. Trends between faces are barely tested. No measured case had a halogen, a precursor or a large ligand, or was on Mo or a silicide.", "In all 26 whole reactions that were checked against tabulated enthalpies (of metal halides, carbonyls and RuO₄), all four methods put the way from the gaseous precursor to the film too far uphill, by a mean 1.6 to 1.9 eV a molecule (47% to 57% of the mean size). Their spread doesn't show this error, and how it's shared among the steps is unknown.", "A random 162 steps were searched again on PET-MAD alone, about three times as hard and from another seed. In rev-vdW-DF2 its top was over 0.1 eV lower (about 14% of a typical barrier) in 24, and that much higher in 11. Only 10 of the lower ones were converged saddles that lead to the products, and those were at most 0.5 eV lower.", "As a test of the program alone, VASP made r²SCAN+rVV10 single points on the same structures for 1099 steps of smaller fragments without spin. Its barriers differed from our DFT code's by a mean 0.004 eV (0.6% of their mean size), and by at most 0.03."], "outcome": "On the lowest proposed path DFT couldn't converge this step's saddle, so the barrier is only an estimate, which may be too high or too low. The top is no stationary point: DFT relaxed it with its reacting coordinates held where PET-MAD's path was highest, and with springs on any other bond within the adsorbate that was about to part. An earlier saddle, 0.16 eV lower in rev-vdW-DF2, changes how the reactants are bound, and this top is from a further search that began beyond it. ", "reaction_energy_eV": {"rev-vdW-DF2": -0.02, "r²SCAN+rVV10": 0.02, "optB88-vdW": -0.12, "RPBE": -0.35, "range": "0.37 eV, 290% of their mean size (0.14 eV without RPBE)", "signs": "too near zero to tell"}, "in_rev-vdW-DF2": {"apart": {"RhCp(CO)2*": "Rh to 4 Rh; C to 1 Rh (×5); C to 2 Rh", "O*": "O to 4 Rh", "Rh(CO)2*": "Rh to 4 Rh; C to 1 Rh (×2)", "cyclo[CH(O)CHCHCHCH]*": "O to 2 Rh; C to 1 Rh (×4)"}, "at_the_top": {"bonds_to_the_slab_Å": {"Rh1–Rh(s)": [2.52, 2.65, 2.7, 2.78], "C2–Rh(s)": [2.17], "C4–Rh(s)": [2.1], "C6–Rh(s)": [2.54], "C8–Rh(s)": [2.35, 2.5], "C10–Rh(s)": [2.2], "C12–Rh(s)": [2.0], "C14–Rh(s)": [2.1, 2.14, 2.19, 2.32], "O16–Rh(s)": [2.01, 2.1]}, "own_bonds_Å": {"C2–C4": 1.49, "C4–C6": 1.52, "C6–C8": 1.51, "C2–C10": 1.47, "C8–C10": 1.45, "Rh1–C12": 1.96, "C12–O13": 1.19, "Rh1–O15": 2.17, "C14–O15": 1.26, "C6–O16": 1.64}, "bader_charge_e": -1.24, "bader_charges_e": {"Rh1": 0.31, "C2": -0.1, "C4": -0.1, "C6": 0.27, "C8": -0.11, "C10": -0.1, "C12": 0.76, "O13": -1.08, "C14": 0.46, "O15": -1.05, "O16": -0.79}, "work_function_eV": {"clean": 5.37, "with_it": 5.03}, "d_band_centre_of_the_bonded_atoms_when_clean_eV": -1.69, "largest_move_of_a_slab_atom_Å": 0.17}}, "notes": ["Whatever has over nine atoms other than H is in a wider cell than the rest. Each energy is taken against its own cell's clean slab.", "Another path has a saddle in rev-vdW-DF2, at +0.62 eV from this top."], "doubts": ["Some of these results are doubtful; see the notes after them."], "notes_on_the_results": {"doubts": ["RhCp(CO)2* has a ring that lies on the slab, and holds its Rh by only one carbon, so it's well on the way to splitting."]}, "run_times": ["a search for a fragment's poses with the learned potential PET-MAD (140 atoms): 3,087 s on 16 vCPUs (Intel Xeon).", "a search for a step's saddles with the learned potential PET-MAD, 2 runs (141 atoms): 8,650 to 9,077 s each on 16 vCPUs (AMD EPYC).", "rev-vdW-DF2 search for a saddle and its ends in our DFT code, with the learned potential PET-MAD choosing the steps, 3 runs (141 atoms): 2,695 to 30,782 s each on 16 vCPUs (Intel Xeon).", "rev-vdW-DF2 relaxation of a slab in our DFT code (125 atoms): 209 s on 16 vCPUs (Intel Xeon).", "a run of our DFT code that needed more memory, 2 runs (125 to 141 atoms): 406 to 912 s each on 16 vCPUs (Intel Xeon).", "rev-vdW-DF2 single point on a slab in our DFT code, with a search for lower electronic states, 2 runs (125 to 141 atoms): 1,073 to 1,152 s each on 32 vCPUs (Intel Xeon).", "r²SCAN+rVV10 single point on a slab in our DFT code, with a search for lower electronic states, 2 runs (125 to 141 atoms): 561 to 781 s each on 16 vCPUs (Intel Xeon).", "optB88-vdW single point on a slab in our DFT code, with a search for lower electronic states, 2 runs (125 to 141 atoms): 151 to 249 s each on 16 vCPUs (AMD EPYC, Intel Xeon).", "RPBE single point on a slab in our DFT code, with a search for lower electronic states, 2 runs (125 to 141 atoms): 230 to 285 s each on 16 vCPUs (Intel Xeon).", "rev-vdW-DF2 single point on a slab in our DFT code, with a search for lower electronic states (125 atoms): 210 s on 16 vCPUs (Intel Xeon).", "searches for saddles and their ends with a learned potential, and not DFT (141 atoms): 39 s on one shared H100.", "rev-vdW-DF2 force constants of an adsorbate by finite differences in our DFT code, 3 runs (141 atoms): 2,621 to 3,521 s each on 16 vCPUs (Intel Xeon)."]}